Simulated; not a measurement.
{"formula": "KAl3(SO4)2(OH)6", "space_group": "R-3m", "property": "the elastic constants, and the bulk, shear and Young's moduli, in a hybrid", "method": {"name": "small strains in a hybrid, starting from the crystal as relaxed in PBE0", "program": "dft", "run_in": "PBE0", "as_run": ["The DFT code strained the relaxed crystal in PBE0. Its stresses are corrected for a coarse k-mesh by runs of r²SCAN."], "by_quantity": ["bulk modulus: PBE0, Hill's mean"], "in_general": "The crystal is strained slightly along each independent direction, in the hybrid that relaxed it and its own magnetic order. Each cell's atoms are relaxed on a coarse k-mesh, and r²SCAN's change of stress on a fine one corrects for that, except in a magnetic or correlated insulator, or where a strain nearly closes r²SCAN's gap. The moduli are Hill's means at 0 K. The DFT code relaxes the crystal and each strained cell's atoms, and gives the stresses. Our own scripts combine them and fit the constants."}, "notes": ["The DFT code strained the relaxed crystal in PBE0. Its stresses are corrected for a coarse k-mesh by runs of r²SCAN."], "caution": "Some of these results are doubtful; see the notes after them.", "structure": {"cell": {"a": 6.999, "c": 17.522}, "sites": [["K", "3a", 0, 0, 0], ["Al", "9d", 0.5, 0, 0.5], ["H", "18h", 0.1383, 0.8617, 0.5541], ["S", "6c", 0, 0, 0.301], ["O", "6c", 0, 0, 0.3836], ["O", "18h", 0.1146, 0.8854, 0.7282], ["O", "18h", 0.1262, 0.8738, 0.1403]], "relaxed_in": "PBE0", "starting_structure": "a measured one from the Crystallography Open Database"}, "values": {"bulk_modulus_in_GPa": 56, "shear_modulus_in_GPa": 47, "Young's_modulus_in_GPa": 110}, "notes_on_the_results": {"notes": ["Elastic constants in GPa (atoms relaxed under strains of about 1%, x along a and y in the plane of a and b): C₁₁ = 180, C₁₂ = 44.3, C₁₃ = 19.2, C₃₃ = 58.8, C₄₄ = 36.8, C₁₄ = 1.9.", "A polycrystal, by Hill's mean: bulk modulus 55.9 GPa, shear modulus 47.0 GPa, Young's modulus 110 GPa, Poisson's ratio 0.17. The crystal is so anisotropic that the mean is only a rough guide, since Reuss's and Voigt's bounds put the bulk modulus between 46.9 and 64.8 GPa.", "Held at the hybrid's lattice and not its own, and with its atoms relaxed, r²SCAN gives a bulk modulus of 56.7 GPa and a shear modulus of 47.9 GPa."]}, "run_times": {"this_calculation": ["r²SCAN relaxation in a fixed cell for the elastic constants, 5 runs (26 atoms, 108 k-points): from 10 s (5 steps) to 48 s (6 steps) on 16 vCPUs, summing to 2.1 min.", "PBE0 relaxation in a fixed cell for the elastic constants, 4 runs (26 atoms, 16 k-points): from 11 s (3 steps) to 19 s (4 steps) on 16 vCPUs (AMD EPYC), summing to 61 s.", "r²SCAN single point for the elastic constants, 4 runs (26 atoms, 16 k-points): 7 s each on 4 vCPUs (AMD EPYC), summing to 28 s.", "r²SCAN single point for the elastic constants, 4 runs (26 atoms, 108 k-points): 5 to 13 s each on 16 vCPUs, summing to 28 s.", "Together these used 59 vCPU-minutes."]}}